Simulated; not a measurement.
{"formula": "SrCN2", "space_group": "R-3m", "property": "point defect", "of": {"defect": "interstitial N"}, "method": {"name": "r²SCAN supercell at one k-point, searched from several starting structures in PBEsol, corrected for its size, and set against HSE06's band edges", "program": "VASP 6.6.1, with our DFT code for the band edges and the permittivity, and pydefect 0.10.1 for the correction", "known_error": "This sort of defect wasn't checked systematically, but donors' levels deeper than 0.1 eV were 0.4 eV from measured ones on average, and anion vacancies' 0.6 eV; formation energies were 0.5 eV off for Schottky and Frenkel pairs, nearly all in halides, and a like calculation of neutral oxygen vacancies was 0.8 eV off."}, "notes": ["Charges from +1 to −3 were calculated, in a supercell of 48 atoms whose images lie 9.7 Å apart. There, at one mean-value k-point, away from Γ, VASP relaxed 17 defect structures with PBEsol, and then, with r²SCAN, the best at each charge that the defect held. A relaxation stops, often at its first step in the second functional, once it is predicted to gain under 4 meV more in the first or 8 meV in the second, and that gain is counted. One that runs out of steps may have up to 50 meV left. The size correction (after Kumagai and Oba) uses a static permittivity of 6.2 to 9.5 by axis.", "N₂ is taken as no richer than at 1000 K and 1 bar, and all else is at 0 K.", "The remaining notes are on the crystal's structure and ground state.", "The gap in r²SCAN is typically 20 to 30% too narrow, by our tests."], "caution": "Some of these results are doubtful; see the notes after them.", "structure": {"cell": {"a": 3.973, "c": 15.095}, "sites": [["Sr", "3a", 0, 0, 0], ["C", "3b", 0, 0, 0.5], ["N", "6c", 0, 0, 0.4185]], "relaxed_in": "r²SCAN", "starting_structure": "a measured one from the Crystallography Open Database"}, "values": {"host_band_gap_eV": 4.38, "stable_charges": [1, 0, -1, -2], "transition_levels": [{"charges": "+1/0", "above_valence_band_eV": 1.0, "below_conduction_band_eV": 3.38}, {"charges": "0/-1", "above_valence_band_eV": 1.99, "below_conduction_band_eV": 2.39}, {"charges": "-1/-2", "above_valence_band_eV": 3.51, "below_conduction_band_eV": 0.87}], "formation_energy_with_fermi_level_at_valence_band_top_eV": {"+1": 3.75, "0": 4.75, "-1": 6.74, "-2": 10.25, "-3": 15.61}, "formation_energy_with_fermi_level_in_mid_gap_eV": 4.55, "growth_for_these_energies": {"favours_the_defect": "most", "chemical_potentials_from_elements_at_0_K_eV": {"N": -1.03}, "in_equilibrium_with": ["N₂ gas at 1000 K and 1 bar"]}, "opposite_growth": {"chemical_potentials_from_elements_at_0_K_eV": {"N": -1.8}, "in_equilibrium_with": ["solid Sr₂C₃ from our own calculations", "solid Sr₂N from the Materials Project"], "adds_to_formation_energy_eV": 0.77}, "unpaired_electrons": {"+1": 2, "0": 1, "-1": 0, "-2": 1}, "capture_of_a_carrier": {"charge_before": 0, "captures": "electron", "zero_phonon_line_eV": 2.39, "relaxation_energy_eV": 1.46, "mean_phonon_energy_meV": 86, "huang_rhys_factor": null, "classical_barrier_to_nonradiative_capture_eV": 0.15, "emission_peak_if_radiative_eV": 0.93, "emission_width_at_300_K_eV": 0.86}}, "ground_state": {"method": "r²SCAN", "program": "our DFT code", "energy_above_hull_meV_per_atom": 0, "magnetic_order": "none"}, "notes_on_the_results": {"notes": ["Aligned by the mean electrostatic potential, HSE06's valence-band top lies 0.50 eV below r²SCAN's, and its conduction-band bottom 0.33 eV above r²SCAN's, whose gap is 3.55 eV with the supercell's settings. Unless it is said below, a deep level stays put while those edges move, so its depth changes by that edge's shift.", "At a charge of −2, with one unpaired electron and 87% of the atoms' spin on two N, it has 1 C at 1.36 Å. At a charge of −1, it has 1 C at 1.37 Å. At a charge of 0, with one unpaired electron and 89% of the atoms' spin on two N, it has 1 C at 1.39 Å and 1 N at 1.47 Å. At a charge of +1, with two unpaired electrons and 64% of the atoms' spin on one N, it has 1 C at 1.27 Å and 1 N at 1.29 Å.", "From its element at 0 K, whatever else that would form, it costs 1.03 eV less.", "At a charge of 0 the defect can capture an electron from the conduction-band bottom, which frees 2.39 eV. The atoms then move, by 4.5 amu^½ Å in mass-weighted distance, and give 1.46 eV to phonons, so the emission peaks at 0.93 eV. Of that relaxation, 0.41 eV is the correction for the cell's size, mostly for the ions' polarisation beyond it. The motion and its forces are only those within the cell. By the forces that set off that motion, the phonons' mean energy is 86 meV, and so the Huang–Rhys factor is 17. That makes the band 0.83 eV wide at half its height in the cold, and 0.86 eV at 300 K. The two states' parabolas cross 0.15 eV up, which is the classical barrier to capture without light. Any error in HSE06's gap passes into these energies. Stiff modes rule the phonons' mean energy, and far softer ones the atoms' motion, so that Huang–Rhys factor can't be trusted. In our tests in GaN, this method's emission peaks were 0.15 to 0.9 eV too low.", "The size correction reaches 2.1 eV, so the energy at a charge of −3 is less sure. Each charge's spin was chosen in PBEsol, at a k-point that splits degenerate levels, so a higher one may be the true one. Only its likeliest places were calculated, so a lower one may have been missed. Only the nearest neighbours are listed, so longer bonds may be left out. HSE06 often makes so wide a gap too narrow, by a few tenths of an eV or, in the widest, by over 2 eV, so levels may lie further from one edge or both than is given, and one just inside the true gap may be missed. The edges' error also passes into the formation energies of charged states, and of those with a shallow or localised carrier.", "Another form of this crystal is 1 meV per atom lower, so this one may be unstable to a distortion that this supercell can't hold."]}, "run_times": {"this_property": ["Our DFT code, r²SCAN single point (4 atoms, 196 k-points): 4 s on 4 vCPUs (AMD EPYC).", "Our DFT code, HSE06 single point with band energies (4 atoms, 108 k-points, bands at 2 k-points): 7 s on 16 vCPUs (AMD EPYC).", "Our DFT code, r²SCAN single point with band energies (4 atoms, 320 k-points, bands at 4 k-points): 6 s on 4 vCPUs (AMD EPYC).", "Our DFT code, r²SCAN DFPT Γ-point phonons, permittivity and Born charges with their ground state (4 atoms, 196 k-points, further k-points of its own for the field's response): 16 s on 4 vCPUs (AMD EPYC).", "pydefect, finite-size charge corrections, 21 runs: 2 to 4 s each on 4 vCPUs (AMD EPYC), summing to 71 s.", "Its runs, timed or not, include those on the perfect crystal, and any on an element, but not those behind its hull of competing phases."]}}